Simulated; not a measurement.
{"formula": "VOI2", "space_group": "Immm", "property": "orbital make-up of the electronic states", "method": {"name": "r²SCAN+U+rVV10 (U = 1 eV on V), with Löwdin's projections of the states", "program": "our DFT code", "known_error": "In our tests on eleven compounds of Cr to Ni, VASP's U, which acts on other orbitals than our DFT code's, gave the d states 1 to 9 points more of the valence edge, in one made the lowest empty state another band's, and moved the d states' centre up by up to 0.4 eV and the anion's p down by up to 0.6 in the five where those were compared, while another choice of orbitals often changes a share by 10 to 60% of itself."}, "notes": ["Our DFT code projects the states on free atoms' orbitals, made orthogonal by Löwdin's method, and our own script averages over energy, so counts and shares are approximate.", "A shell's centre is the mean energy of the middle 80% of its filled states, over all its element's atoms, and its marks are the means around their 10% and 90% points. Its count includes its share of the bonds, so a formally empty shell has one too.", "What a shell has below the lowest energy that is counted, as in the 2s bands of N, O and F, is left out, so its count can be short.", "Energies are from the Fermi level, and states are counted down to −12 eV. A shell may have gaps between its marks, so its centre is a mean and needn't be a level. Weight in a distant band can pull a mark far out, and the centre too.", "The U lowers the filled states of the shell that it acts on and raises the empty ones, so these figures depend on its size.", "Densities of states are of both spins, and are converged to about 5%, except beside narrow peaks and in dips. Those at the Fermi level are averaged over about 0.1 eV, so beside a steep edge they take in its tail.", "The rest of the states lies in shells that aren't named, such as most elements' outer s, or in no orbital, as between the atoms. Most metals' empty p shells aren't projected on, so their neighbours' counts and shares take in part of that weight.", "These states are calculated without spin–orbit coupling, which would split I 5p.", "The remaining notes are on the crystal's structure and ground state.", "r²SCAN+U+rVV10 can choose the wrong magnetic order, or give one to a crystal that really has none.", "A U can give moments to a compound with one d electron that really has none, as it does the metal SrVO₃, and VO₂, whose ions really pair."], "caution": "The crystal's structure or ground state is in some doubt; see the notes after the results.", "values": {"filled_shells": {"V 3d": {"electrons_per_atom": 3.3, "centre_eV": -2.93, "lower_mark_eV": -5.4, "upper_mark_eV": -1.0}, "O 2p": {"electrons_per_atom": 4.8, "centre_eV": -4.31, "lower_mark_eV": -6.1, "upper_mark_eV": -2.2}, "I 5p": {"electrons_per_atom": 5.2, "centre_eV": -2.59, "lower_mark_eV": -4.5, "upper_mark_eV": -1.0}}, "states_at_the_fermi_level_per_eV_per_atom": 0.089, "mean_states_per_eV_per_atom_in_ranges_from_the_fermi_level": {"−1.5 to 0 eV": 0.53, "−0.3 to 0 eV": 0.09, "0 to 0.3 eV": 0.15, "0 to 1.5 eV": 0.23}, "shares_at_the_fermi_level_percent": {"I 5p": 67, "V 3d": 26, "O 2p": 5, "the rest": 1}, "states_at_the_fermi_level_per_eV_per_atom_of_its_element": {"V 3d": 0.093, "O 2p": 0.019, "I 5p": 0.12}}, "structure": {"cell": {"a": 3.616, "b": 3.977, "c": 14.048}, "sites": [["V", "2a", 0, 0, 0], ["O", "2b", 0, 0.5, 0.5], ["I", "4j", 0.5, 0, 0.3615]], "relaxed_in": "r²SCAN+U+rVV10 (U = 1 eV on V)", "starting_structure": "a calculated one from the Open Quantum Materials Database"}, "ground_state": {"method": "r²SCAN+U+rVV10", "program": "our DFT code", "energy_above_hull_meV_per_atom": 90, "magnetic_order": "antiferromagnetic", "kind_of_order_is_decided_in_this_method": false}, "notes_on_the_results": {"notes": ["Within 1.5 eV of the Fermi level the density of states, per eV and atom and averaged over about 0.1 eV, is highest (1.08) at the lower end of that range. Within 1.5 eV of the Fermi level it is lowest (0.069) at −0.10 eV.", "The remaining notes are on the crystal's structure and ground state.", "The crystal's relaxation began in space group C2/m with 4 atoms in the primitive cell, and ended within 0.03 Å of the higher symmetry of space group Immm.", "The magnetic order is undecided, since the lowest states are too close to rank with confidence.", "The electrons with a U may settle in several states, and this is the lowest that a search found in this cell.", "The crystal comes out as a metal with its U, which suits insulators: a U favours moments, and an order of charges or orbitals that would open a gap can be missed."]}, "run_times": {"this_property": ["Our DFT code, r²SCAN+U+rVV10 single point with density of states (8 atoms, 270 k-points, 1,530-point k-mesh for the density of states, spin-polarised): 49 s on 16 vCPUs (Intel Xeon)."]}}